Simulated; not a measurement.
{"formula": "Sr6CdHf(BO3)6", "space_group": "R-3", "property": "elastic stiffness", "method": {"name": "r²SCAN, from the stresses under strains of about 1% with the atoms relaxed, at 0 K", "program": "dft", "known_error": "In our tests of r²SCAN on semiconductors and insulators without moments, the bulk modulus was typically 6% from the measured one (167 crystals), and the shear modulus 4%, mostly too high (57)."}, "notes": ["The constants are the independent ones, in Voigt's notation, with x along a and y in the plane of a and b.", "The first three moduli are a polycrystal's, as Hill's means of Reuss's and Voigt's bounds, and they give the sound speeds and the Debye temperature. The hydrostatic bulk modulus is a single crystal's, in the limit of zero pressure. The minimum conductivity is Cahill's estimate of what vibrations alone would carry in the same solid fully disordered, at high temperature, and isn't the crystal's.", "An elastically stable crystal can still have unstable vibrations.", "The values leave out spin–orbit coupling.", "The remaining notes are on the crystal's structure and ground state.", "The gap in r²SCAN is typically 20 to 30% too narrow, by our tests."], "values": {"bulk_modulus_GPa": 78.8, "shear_modulus_GPa": 42.3, "young_modulus_GPa": 108, "poisson_ratio": 0.27, "elastically_stable": true, "elastic_constants_GPa": {"C11": 120, "C12": 42.6, "C13": 56.5, "C33": 174, "C44": 47.1, "C14": -1.4, "C15": 10.9}, "density_g_per_cm3": 4.83, "hydrostatic_bulk_modulus_GPa": 77.1, "bulk_modulus_bounds_GPa": [77.1, 80.6], "shear_modulus_bounds_GPa": [40.8, 43.9], "universal_anisotropy_index": 0.43, "bulk_over_shear_modulus": 1.86, "young_moduli_along_x_y_z_GPa": [92.1, 92.1, 135], "linear_compressibilities_along_x_y_z_per_TPa": [5.35, 5.35, 2.28], "longitudinal_sound_speed_km_per_s": 5.29, "transverse_sound_speed_km_per_s": 2.96, "mean_sound_speed_km_per_s": 3.3, "debye_temperature_K": 422, "minimum_lattice_thermal_conductivity_W_per_m_K": 1.2}, "structure": {"cell": {"a": 12.229, "c": 9.318}, "sites": [["Sr", "18f", 0.0343, 0.467, 0.3125], ["Cd", "3a", 0, 0, 0], ["Hf", "3b", 0, 0, 0.5], ["B", "18f", 0.0599, 0.1947, 0.2364], ["O", "18f", 0.0092, 0.265, 0.1883], ["O", "18f", 0.031, 0.8666, 0.1533], ["O", "18f", 0.0443, 0.1591, 0.3817]], "relaxed_in": "r²SCAN", "starting_structure": "a calculated one from the Materials Cloud three-dimensional crystals database, as copied in the data set Massive Atomic Diversity"}, "ground_state": {"method": "r²SCAN", "program": "dft", "energy_above_hull_meV_per_atom": 0, "magnetic_order": "none"}, "run_times": {"this_property": ["r²SCAN relaxation in a fixed cell for the elastic constants, 5 runs (32 atoms, 54 k-points): from 11 s (1 step) to 57 s (6 steps) on 16 vCPUs (AMD EPYC), summing to 3.1 min."]}}